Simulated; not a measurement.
{"material": "Pm-3n V₃Sb(110) on P6₃/mmc PdTe(10-10)", "family": "joints between two conductors", "design": {"substrate": "PdTe", "film": "V3Sb", "fit": 1}, "method": "One abrupt interface between two stoichiometric slabs in vacuum, at 0 K, with the film strained to the substrate. Each crystal was relaxed beforehand in r²SCAN+rVV10 in VASP. The learned potential PET-MAD ranked its faces and endings, and with D3 chose the arrangement, and but for a ferromagnet set the film's thinning and inner displacements and each slab's far face, which DFT holds as they are. r²SCAN+rVV10 in our DFT code (PAW, 480 eV, dipole correction) relaxed up to 6 Å on each side of the interface, and the same atoms of each slab alone, for up to three pairs of endings. The values are those of the pair with the highest work of separation less what its two cuts cost in the potential.", "check_against_measurements": {"summary": "The works were compared with published values for 30 pairs. The 6 pairs of solid elements, whose values rest on estimated surface energies, were 0.27 J/m² off (root mean square), but the 24 of a metal on a carbide, nitride or boride, mostly measured as liquid drops and then raised by 28% (the median by which the solid metals' calculated surface energies exceed their liquids' measured surface tensions), were 1.3 J/m² too high on average, and their differences hardly beat predicting none (1.15 against 1.26 J/m²). The work functions of 41 faces, nearly all of elements, were 0.31 eV off, and 0.11 eV too low on average. Works between other compounds, and the distance, are unchecked. About a fifth of the library was added after this comparison: most of its magnets, ordered alloys and semimetals, every crystal of over 24 atoms, and those with Pr, Nd or a noble gas.", "properties": {"work of separation": {"bar": "missed, with an error in a change of 1.18 J/m², against a bar of 0.45 and 1.44 for predicting no change", "least_change_taken_as_resolved": "1.45 J/m²"}, "contact potential": {"bar": "missed, with an error in a change of 0.41 eV, against a bar of 0.30 and 0.82 for predicting no change", "least_change_taken_as_resolved": "0.45 eV"}}}, "warnings": ["Nothing tests whether the two crystals would react, or whether this interface could be grown. Other faces, endings or oxygen contents can give very different values."], "caution": "Some of these results are doubtful; see the notes after them.", "substrate": {"formula": "PdTe", "space_group": "P6_3/mmc", "lattice_lengths_A": [4.17, 4.17, 5.708], "face": "(10-10)", "cells_in_the_ending": 1, "outer_planes_before_relaxing": "Te, Pd₂ at 1.2 Å, Te at 2.4 Å", "bare_work_function_eV": 4.97}, "film": {"formula": "V3Sb", "space_group": "Pm-3n", "lattice_lengths_A": [4.899, 4.899, 4.899], "face": "(110)", "cells_in_the_ending": 1, "outer_planes_before_relaxing": "V₂, V₂ at 0.9 Å, V₂ at 1.7 Å, Sb₂ at 2.6 Å", "bare_work_function_eV": 3.86}, "fit": "2 cells of V₃Sb(110) on 3 of PdTe(10-10), with [1-10] along [1-21-3], in 71.4 Å² and 112 atoms; the film is strained by +4.3% and +0.9% in the plane and −1.5% along its normal", "values": {"work_of_separation_J_per_m2": 4.01, "shortest_distance_across_A": 2.53, "contact_potential_eV": -1.11}, "standard_errors": {}, "definitions": {"work_of_separation_J_per_m2": "The energy to part the interface into two relaxed slabs, with the film still strained.", "shortest_distance_across_A": "The shortest distance between an atom of the substrate and one of the film.", "contact_potential_eV": "The film's work function less the substrate's, on the bare faces that join."}, "search": ["the learned potential PET-MAD, with D3's dispersion, relaxed 30 placings of 3 pairs of endings, and has a work of separation of 4.20 J/m² for this one", "PdTe ends, before relaxing and in one cell of its face, in Te, Pd₂ at 1.2 Å, Te at 2.4 Å", "V₃Sb ends, before relaxing and in one cell of its face, in V₂, V₂ at 0.9 Å, V₂ at 1.7 Å, Sb₂ at 2.6 Å"], "other_endings": [], "bonding": "shortest distance across 2.53 Å (V–Pd, the film's atom first); contacts within 1.17 times their covalent radii and 0.7 Å of both atoms' shortest: V–Pd 30.8 per nm² at 2.53–3.17 Å, V–Te 25.2 per nm² at 2.64–3.08 Å", "structure": {"cell_A": [[4.17, 5.708, 0.0], [-8.34, 5.708, 0.0], [0.0, 0.0, 40.32]], "symbols": "Te Pd Pd Te Te Pd Pd Te Te Pd Pd Te Te Pd Pd Te Te Pd Pd Te Te Pd Pd Te Te Pd Pd Te Te Pd Pd Te Te Pd Pd Te Te Pd Pd Te Te Pd Pd Te Te Pd Pd Te Sb Sb V V V V V V Sb Sb V V V V V V Sb Sb V V V V V V Sb Sb V V V V V V Sb Sb V V V V V V Sb Sb V V V V V V Sb Sb V V V V V V Sb Sb V V V V V V", "substrate_atoms": 48, "positions_from_the_learned_potential_A": [[-4.16, 7.12, 6.67], [-2.08, 5.72, 7.88], [-2.08, 8.53, 7.87], [-4.16, 4.27, 8.89], [-2.08, 7.13, 10.27], [-4.17, 5.69, 11.4], [-4.17, 8.57, 11.4], [-2.08, 9.99, 12.59], [-4.17, 7.14, 13.8], [-2.16, 5.7, 14.99], [-2.08, 8.51, 14.97], [-4.06, 4.07, 16.24], [-2.71, 6.67, 18.48], [-4.99, 6.49, 20.17], [-4.6, 8.62, 18.46], [-6.09, 4.29, 19.27], [0.01, 1.41, 6.67], [-6.25, 5.72, 7.88], [-6.25, 8.53, 7.87], [-4.16, 9.98, 8.89], [-6.25, 7.13, 10.27], [-4.17, 11.4, 11.4], [-0.0, 2.86, 11.4], [2.08, 4.28, 12.59], [0.0, 1.43, 13.8], [-6.12, 5.61, 15.05], [2.03, 2.89, 14.89], [-4.18, 9.95, 16.11], [-6.43, 7.25, 17.2], [0.5, 1.3, 19.4], [1.12, 4.0, 18.53], [3.29, 4.92, 20.19], [0.01, 7.12, 6.67], [2.09, 5.72, 7.88], [-2.08, 2.82, 7.87], [0.01, 4.27, 8.89], [2.09, 7.13, 10.27], [0.0, 5.69, 11.4], [-4.17, 2.86, 11.4], [-2.08, 4.28, 12.59], [0.0, 7.14, 13.8], [2.09, 5.75, 14.98], [-2.03, 2.85, 14.92], [-0.02, 4.38, 16.09], [1.05, 6.8, 18.46], [-0.81, 7.67, 20.16], [-3.43, 4.07, 19.13], [-0.9, 3.56, 20.17], [-4.96, 6.38, 33.65], [3.39, 4.93, 33.65], [0.79, 1.39, 32.79], [-2.36, 9.92, 32.79], [-4.96, 8.51, 31.87], [1.3, 4.23, 31.92], [3.93, 5.72, 31.11], [-5.5, 5.59, 31.11], [-2.87, 9.22, 30.24], [1.3, 2.09, 30.24], [2.86, 4.2, 29.46], [-4.43, 7.11, 29.45], [-7.04, 5.66, 28.54], [-0.79, 1.38, 28.59], [1.81, 2.81, 27.68], [-3.38, 8.5, 27.68], [-4.96, 6.37, 26.86], [3.39, 4.94, 26.86], [0.78, 1.35, 26.08], [-2.36, 9.95, 26.06], [-4.94, 8.52, 25.17], [1.3, 4.23, 25.23], [3.91, 5.68, 24.29], [-5.48, 5.63, 24.27], [-2.87, 9.23, 23.49], [1.3, 2.1, 23.54], [2.85, 4.17, 22.68], [-4.42, 7.12, 22.63], [-7.02, 5.69, 21.81], [-0.79, 1.41, 21.93], [1.83, 2.75, 21.02], [-3.34, 8.44, 20.93], [-0.79, 3.52, 33.65], [-0.78, 7.78, 33.65], [-3.38, 4.24, 32.79], [1.81, 7.07, 32.79], [-0.79, 5.65, 31.87], [-2.87, 7.08, 31.92], [-0.24, 8.57, 31.11], [-1.33, 2.74, 31.11], [1.3, 6.37, 30.24], [-2.87, 4.94, 30.24], [-1.31, 7.06, 29.46], [-0.26, 4.26, 29.45], [-2.87, 2.8, 28.54], [-4.96, 4.23, 28.59], [-2.36, 5.67, 27.68], [0.79, 5.64, 27.68], [-0.79, 3.51, 26.86], [-0.78, 7.8, 26.86], [-3.39, 4.21, 26.07], [1.81, 7.1, 26.07], [-0.79, 5.65, 25.17], [-2.87, 7.09, 25.21], [-0.27, 8.52, 24.27], [-1.3, 2.77, 24.28], [1.29, 6.35, 23.52], [-2.87, 4.93, 23.52], [-1.33, 7.03, 22.64], [-0.26, 4.26, 22.66], [-2.96, 2.77, 21.82], [-4.94, 4.23, 21.81], [-2.47, 5.73, 21.0], [0.82, 5.73, 20.92]], "relaxed_positions_A": [[-4.16, 7.12, 6.67], [-2.08, 5.72, 7.88], [-2.08, 8.53, 7.87], [-4.16, 4.27, 8.89], [-2.08, 7.13, 10.27], [-4.17, 5.69, 11.4], [-4.17, 8.57, 11.4], [-2.08, 9.99, 12.59], [-4.17, 7.14, 13.8], [-2.1, 5.73, 14.93], [-2.08, 8.54, 14.94], [-4.06, 4.13, 16.2], [-2.76, 6.64, 18.56], [-5.07, 6.48, 20.17], [-4.64, 8.63, 18.49], [-6.09, 4.26, 19.27], [0.01, 1.41, 6.67], [-6.25, 5.72, 7.88], [-6.25, 8.53, 7.87], [-4.16, 9.98, 8.89], [-6.25, 7.13, 10.27], [-4.17, 11.4, 11.4], [-0.0, 2.86, 11.4], [2.08, 4.28, 12.59], [0.0, 1.43, 13.8], [-6.2, 5.69, 15.04], [2.02, 2.87, 14.88], [-4.17, 9.94, 16.11], [-6.51, 7.34, 17.23], [0.55, 1.3, 19.44], [1.08, 4.02, 18.6], [3.28, 4.94, 20.22], [0.01, 7.12, 6.67], [2.09, 5.72, 7.88], [-2.08, 2.82, 7.87], [0.01, 4.27, 8.89], [2.09, 7.13, 10.27], [0.0, 5.69, 11.4], [-4.17, 2.86, 11.4], [-2.08, 4.28, 12.59], [0.0, 7.14, 13.8], [2.1, 5.73, 14.94], [-2.04, 2.84, 14.92], [-0.01, 4.36, 16.11], [0.99, 6.86, 18.45], [-0.81, 7.67, 20.21], [-3.45, 4.0, 19.14], [-0.91, 3.56, 20.24], [-4.95, 6.36, 33.72], [3.4, 4.91, 33.71], [0.8, 1.37, 32.86], [-2.35, 9.91, 32.86], [-4.94, 8.49, 31.94], [1.31, 4.21, 31.99], [3.94, 5.7, 31.18], [-5.49, 5.58, 31.18], [-2.86, 9.21, 30.31], [1.31, 2.07, 30.31], [2.88, 4.18, 29.52], [-4.42, 7.09, 29.52], [-7.03, 5.64, 28.61], [-0.77, 1.36, 28.65], [1.82, 2.8, 27.75], [-3.37, 8.48, 27.75], [-4.94, 6.35, 26.92], [3.4, 4.92, 26.93], [0.79, 1.32, 26.13], [-2.35, 9.95, 26.1], [-4.93, 8.5, 25.22], [1.31, 4.22, 25.26], [3.93, 5.67, 24.36], [-5.47, 5.61, 24.33], [-2.85, 9.21, 23.51], [1.32, 2.08, 23.58], [2.87, 4.17, 22.72], [-4.39, 7.1, 22.64], [-7.02, 5.68, 21.85], [-0.78, 1.41, 21.96], [1.84, 2.77, 21.05], [-3.37, 8.43, 20.95], [-0.78, 3.51, 33.72], [-0.77, 7.77, 33.71], [-3.37, 4.23, 32.86], [1.82, 7.05, 32.86], [-0.77, 5.64, 31.94], [-2.86, 7.06, 31.99], [-0.23, 8.56, 31.18], [-1.32, 2.72, 31.18], [1.31, 6.35, 30.31], [-2.86, 4.92, 30.31], [-1.29, 7.04, 29.52], [-0.25, 4.24, 29.52], [-2.86, 2.79, 28.61], [-4.94, 4.21, 28.65], [-2.35, 5.65, 27.75], [0.8, 5.62, 27.75], [-0.77, 3.5, 26.92], [-0.77, 7.78, 26.93], [-3.37, 4.18, 26.12], [1.83, 7.1, 26.14], [-0.78, 5.64, 25.22], [-2.85, 7.08, 25.25], [-0.27, 8.51, 24.33], [-1.28, 2.76, 24.34], [1.32, 6.34, 23.58], [-2.87, 4.91, 23.57], [-1.28, 6.99, 22.69], [-0.24, 4.27, 22.72], [-2.93, 2.76, 21.88], [-4.92, 4.21, 21.81], [-2.54, 5.72, 21.06], [0.88, 5.8, 20.95]], "largest_force_eV_per_A": 0.021}, "notes_on_the_results": {"known_limit": "The crystals have begun to react or mix, which the values include, where atoms have lost at least half of their shortest bonds to their own crystal and are bonded to the other: 1 Te of PdTe (from Pd to V).", "warnings": ["The interface has rearranged, moving an atom of Pd in PdTe by 2.7 Å. The work includes that, and another search could end elsewhere."]}, "run_times": ["structure search with the learned potential PET-MAD and D3 (112 atoms): 265 s on 16 vCPUs (Intel Xeon).", "r²SCAN+rVV10 relaxation of a slab in our DFT code, 3 runs (48 to 112 atoms): 64 to 241 s each on 16 vCPUs (AMD EPYC, Intel Xeon).", "r²SCAN+rVV10 single point of a slab in our DFT code, 3 runs (48 to 112 atoms): 129 to 615 s each on 16 vCPUs (Intel Xeon)."]}